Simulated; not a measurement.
{"formula": "MoCrRh4", "space_group": "Amm2", "property": "relaxed structure and formation energy", "method": {"name": "r²SCAN", "program": "dft", "known_error": "On magnetic metals in our tests, it missed measured formation enthalpies by 0.08 eV per atom and volumes by 2% on average. Its competing phases and elements may have used any of our builds. Put on one zero, their energies agreed within 0.13 meV per atom in nine of ten, but about one magnetic run in fifty ended in another state."}, "notes": ["A learned potential took the relaxation's first steps, and DFT finished it. No distortion of lower symmetry was looked for, except any that an order of spins or orbitals brings, so the crystal may be unstable against one.", "The hull is built from a list of measured and predicted phases of these elements, in the same method. Most of those were relaxed by a learned potential and then loosely by DFT, which in a few left the potential's cell as it was.", "In our tests the cohesive energies of 22 transition metals missed by 0.4 eV per atom on average, and a compound carries its elements' errors in proportion.", "The states at the Fermi level are averaged over about 0.1 eV.", "A label such as Rh1 counts that element's sites, in the structure's order.", "The formation energy is relative to bcc Mo, antiferromagnetic bcc Cr and fcc Rh.", "Our list of phases has no other structure of this formula, so none was compared.", "r²SCAN puts the magnetic metals Cr, Fe and Co too low in energy beside many of their compounds, so one that has been made can seem unstable, most of all where that element is among its competing phases. In our tests, the formation energies of CoSb, Co₂P, Zr₂Co, HfCo₂, FeGe, FeSi and Cr₃Si lay about 0.1 to 0.2 eV per atom above measured ones, but those of Pt's alloys with Cr or Fe (CrPt₃, FePt, FePt₃ and Fe₃Pt) lay about as far below.", "r²SCAN can give a metal moments that are too large, or that the real one lacks, and can choose the wrong order."], "values": {"formation_energy_eV_per_atom": -0.168, "energy_above_hull_meV_per_atom": 57, "cohesive_energy_eV_per_atom": 5.31, "band_gap_eV": 0.0, "states_at_fermi_level_per_eV_per_atom": 0.89, "unenhanced_sommerfeld_coefficient_mJ_per_K2_per_mol_of_atoms": 2.1, "density_g_per_cm3": 11.17, "volume_Å3_per_atom": 13.86, "magnetic_order": "antiferromagnetic", "kind_of_order_is_decided_in_this_method": true, "net_moment_μB_per_formula_unit": 0.0, "dimensions_of_bonding": 3, "is_polar": true, "nearest_neighbours_Å": {"Rh–Rh": 2.66, "Cr–Rh": 2.67, "Mo–Rh": 2.68}, "neighbours": {"Mo": "10 Rh at 2.68 to 2.75 Å and 2 Mo at 2.73 Å [anticuboctahedron]", "Cr": "10 Rh (6 at 2.67, 2 at 2.69 and 2 at 2.70 Å) and 2 Cr at 2.73 Å [anticuboctahedron]", "Rh1": "8 Rh (4 at 2.66, 2 at 2.70 and 2 at 2.73 Å), 2 Cr at 2.69 Å and 2 Mo at 2.69 Å [anticuboctahedron]", "Rh2": "4 Cr at 2.67 Å, 6 Rh (2 at 2.68, 2 at 2.70 and 2 at 2.73 Å) and 2 Mo at 2.75 Å [anticuboctahedron]", "Rh3": "4 Mo at 2.68 Å, 6 Rh (2 at 2.68, 2 at 2.73 and 2 at 2.77 Å) and 2 Cr at 2.70 Å [anticuboctahedron]", "Rh4": "8 Rh (4 at 2.66, 2 at 2.73 and 2 at 2.77 Å), 2 Cr at 2.67 Å and 2 Mo at 2.70 Å [anticuboctahedron]"}, "shortest_distances_of_other_pairs_Å": {"Mo–Cr": 3.8}, "lowest_mixture_of_other_formulas": [{"formula": "MoRh3", "space_group": "P6_3/mmc", "share_of_atoms": 0.667, "formation_energy_eV_per_atom": -0.262, "structure_is_from": "the Materials Project"}, {"formula": "CrRh", "space_group": "P4/mmm", "share_of_atoms": 0.333, "formation_energy_eV_per_atom": -0.15, "structure_is_by_analogy": true}], "energy_above_that_mixture_meV_per_atom": 57}, "structure": {"cell": {"a": 4.333, "b": 2.731, "c": 14.056}, "sites": [["Mo", "2a", 0, 0, 0], ["Cr", "2b", 0.5, 0, 0.2223], ["Rh", "2a", 0, 0, 0.3352], ["Rh", "2a", 0, 0, 0.6697], ["Rh", "2b", 0.5, 0, 0.5569], ["Rh", "2b", 0.5, 0, 0.8858]], "relaxed_in": "r²SCAN", "before_relaxation": {"source": "a calculated one from the Alexandria database", "space_group": "Amm2", "cell": {"a": 4.333, "b": 2.74, "c": 14.128}, "sites": [["Mo", "2a", 0, 0, 0], ["Cr", "2b", 0.5, 0, 0.2239], ["Rh", "2a", 0, 0, 0.334], ["Rh", "2a", 0, 0, 0.6701], ["Rh", "2b", 0.5, 0, 0.5593], ["Rh", "2b", 0.5, 0, 0.8841]]}}, "run_times": {"relaxation_and_ground_state": ["The learned potential PET-OMat, first guess at the structure, which DFT may not use (6 atoms): 9 s on 4 vCPUs (AMD EPYC).", "r²SCAN single point, 2 runs (6 atoms, spin-polarised): 30 s (120 k-points) and 44 s (360 k-points, light settings) on 4 vCPUs (AMD EPYC).", "r²SCAN relaxation, 4 runs (spin-polarised): from 20 s (6 atoms, 450 k-points, 6 steps) to 48 s (12 atoms, 648 k-points, 3 steps) on 16 vCPUs (AMD EPYC), summing to 2.1 min.", "r²SCAN single point, 10 runs: from 10 s (6 atoms, 360 k-points, light settings) to 47 s (6 atoms, 1,080 k-points, spin-polarised) on 4 vCPUs (AMD EPYC), summing to 4.2 min.", "r²SCAN single point, 7 runs (spin-polarised): from 15 s (12 atoms, 200 k-points, light settings) to 48 s (24 atoms, 160 k-points, light settings) on 16 vCPUs (AMD EPYC), summing to 3.4 min.", "r²SCAN single point with band energies (12 atoms, 648 k-points, bands at 375 k-points, spin-polarised): 83 s on 16 vCPUs (AMD EPYC).", "Together these used 2.2 vCPU-hours."]}}